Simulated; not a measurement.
{"property": "migration barrier of a dopant or an impurity", "host": "Sc2O3", "host_structure": "bixbyite", "guest": "As", "defect": "interstitial As", "charge": 5, "unpaired_electrons": 0, "choice_of_charge": "A rough first look in r²SCAN tried the charges +5, +3, +1 and −1. This one was taken as the lowest of those over part of the gap. It needn't be the stable one at a given Fermi level.", "definition": "The highest point of the lowest path that was found on which the guest can travel without end in at least one direction, counted from the defect's lowest form (a form is a relaxed local minimum), at a fixed charge and spin. As for diffusion in equilibrium, the path needn't pass through that form, though a guest that starts there has to get out of it first. The guest may take a host atom's site while that atom stays beside it (within 3.3 Å for the lowest form, unless the path has a lower one, and about 4.7 Å on the way, or 0.3 Å more in the larger cell). It leaves out the energy to form the defect, and any trapping at others.", "method": "Plane-wave PAW DFT in our DFT code, on the host's r²SCAN lattice, with the supercell fixed and all atoms free. Forms were relaxed from many starts and joined by climbing-image elastic bands, in r²SCAN at 420 eV, in 80 sites with one mean-value k-point. The search then went on from its low forms and hops in 320 sites with the Γ point. In all it took 152 relaxations and 107 bands in r²SCAN. r²SCAN's barrier is from single points on the deciding structures, at 520 eV with one mean-value k-point. HSE06's adds to each of those the change from r²SCAN to HSE06 in the 80-site cell, where both relaxed the forms and the bands. HSE06 had no search of its own. The barrier has no spin polarisation. Single points at 420 eV, with the searches' k-points, then tested the lowest form and the highest saddle against r²SCAN's triplet and, if that lay under 2.5 eV above, against a start with opposite spins. Warnings about magnetism can come from those. A charged cell has a uniform background, and no correction, which would nearly cancel in a barrier. There is no zero-point, thermal, spin–orbit or added dispersion term.", "known_errors": "Against measured barriers of interstitials, r²SCAN missed 13 in covalent semiconductors, mostly silicon, by 0.11 eV on average (at worst 0.75 too low); 5 of H, Li and He in TiO₂, SnO₂ and In₂O₃ by 0.42 eV on average (at worst 1.15 too low); and 10 loosely measured ones, most in nitrides, by 0.43 eV on average (at worst 1.15 too low). HSE06 did about as well. None was of a halogen or in HfO₂, ZrO₂ or Al₂O₃, and a measured barrier can include trapping or be along a harder direction. The search can miss a lower form or path. A second one, with other random starts and twice the effort, moved 3 of 97 barriers by over 0.1 eV. VASP, on the same structures, came within 0.02 eV of 18 r²SCAN barriers of closed-shell defects in hosts with a gap, on average, and 0.11 at worst.", "doubts": ["Some of these results are doubtful; see the notes after them."], "migration_barrier_eV": {"r2SCAN": 1.67, "HSE06": 1.6}, "r2SCAN_barrier_is_for_travel": "in all three dimensions", "directions": {"about": "These are r²SCAN's as relaxed, and those by extent count from form A. Directions and planes are in the conventional cell, and stand for their equivalents, which together may span more dimensions than one path does. All but the lowest had a lighter search, and so are upper bounds.", "r2SCAN_barriers_by_extent_of_travel_eV": {"in all three dimensions": 1.67}}, "path": {"about": "Structures and energies here are r²SCAN's as relaxed, before the final single points, and energies count from form A. A letter stands for all of a form's copies by symmetry, and a hop may be taken either way. Up to five of the lowest forms are listed, with those on the path. Other atoms than those named may lie well off their sites.", "forms": {"A": {"r2SCAN_energy_eV": 0.0, "is": "As between the sites. Nearest to the guest are 6 O at 1.83 to 1.90 Å."}, "B": {"r2SCAN_energy_eV": 0.28, "is": "As between the sites, with a displaced Sc atom 3.0 Å from it. Nearest to the guest are 5 O at 1.72 to 1.84 Å."}, "C": {"r2SCAN_energy_eV": 0.3, "is": "As 0.5 Å from a site of Sc, with a displaced Sc atom 2.8 Å from it. Nearest to the guest are 5 O at 1.75 to 1.95 Å."}, "D": {"r2SCAN_energy_eV": 0.36, "is": "As between the sites. Nearest to the guest are 6 O at 1.85 Å."}, "E": {"r2SCAN_energy_eV": 0.39, "is": "As between the sites, with a displaced Sc atom 3.2 Å from it. Nearest to the guest are 4 O at 1.69 to 1.74 Å."}, "F": {"r2SCAN_energy_eV": 0.68, "is": "As between the sites. Nearest to the guest are 4 O at 1.68 to 1.70 Å."}}, "hops": [{"hop": 1, "between": ["A", "E"], "largest_moves": "Sc by 1.1 Å and As by 0.7 Å", "r2SCAN_energies_along_it_eV": [0.0, 0.36, 0.58, 0.47, 0.39]}, {"hop": 2, "between": ["E", "B"], "largest_moves": "O by 0.8 Å and As by 0.5 Å", "r2SCAN_energies_along_it_eV": [0.39, 0.47, 0.58, 0.41, 0.28]}, {"hop": 3, "between": ["B", "F"], "largest_moves": "As by 1.4 Å and Sc by 1.4 Å", "r2SCAN_energies_along_it_eV": [0.28, 0.56, 1.12, 1.67, 1.21, 0.87, 0.68], "is_the_highest": true}], "a_sequence_of_hops_that_repeats": [1, 2, 3, 3, 2, 1], "at_the_highest_saddle": "Nearest to the guest are 5 O at 1.74 to 1.87 Å."}, "r2SCAN_as_relaxed_by_sites_in_the_supercell_eV": {"80": 2.24, "320": 1.67, "80, for the larger cell's form and saddle": 2.06}, "structures": {"about": "The cells are the host's r²SCAN ones. The atoms are those within 4.5 Å of the guest, in Å from it, as r²SCAN relaxed them. The saddle needn't lie beside the lowest form.", "space_group": "Ia-3 (206)", "conventional_cell_ang": [[9.835, 0.0, 0.0], [0.0, 9.835, 0.0], [0.0, 0.0, 9.835]], "supercell_ang": [[-9.835, 9.835, 9.835], [9.835, -9.835, 9.835], [9.835, 9.835, -9.835]], "lowest_form": ["As 0.00 0.00 0.00", "O -1.83 0.07 -0.01", "O 0.01 -1.83 -0.07", "O 0.07 0.01 1.83", "O 0.12 1.88 0.16", "O 1.88 -0.16 -0.12", "O -0.16 0.12 -1.89", "Sc -1.37 1.83 -1.43", "Sc 1.83 1.43 1.37", "Sc 1.43 -1.37 -1.83", "Sc -1.56 -1.56 1.56", "O -0.25 -2.58 2.66", "O -2.66 -0.25 2.58", "O 2.80 2.43 -0.13", "O -2.58 -2.66 0.25", "O 0.13 2.80 -2.43", "O 2.43 0.13 -2.80", "Sc -3.33 1.29 1.26", "Sc 1.29 -1.26 3.33", "Sc -1.26 -3.33 -1.29", "O -2.60 2.76 -0.11", "O 2.76 0.11 2.60", "O 0.11 -2.60 -2.76", "Sc 0.95 1.32 -3.73", "Sc 1.32 3.73 -0.95", "Sc 3.73 0.95 -1.32", "Sc -1.30 0.93 3.78", "Sc -3.78 -1.30 -0.93", "Sc 0.93 -3.78 1.30", "O -2.14 2.42 2.60", "O 2.42 -2.60 2.14", "O -2.60 -2.14 -2.42", "Sc -1.27 -1.28 -3.78", "Sc -1.28 3.78 1.27", "Sc 3.78 -1.27 1.28"], "highest_saddle": ["As 0.00 0.00 0.00", "O 1.14 1.31 0.16", "O -1.31 -1.16 0.19", "O -0.90 1.00 -1.22", "O 1.14 -1.09 0.99", "O 0.93 -0.77 -1.42", "O -0.96 0.84 2.08", "Sc 2.77 -0.07 -0.43", "Sc -0.23 -2.57 -1.14", "Sc 0.40 -0.49 2.77", "Sc -2.69 -0.23 -1.25", "Sc 0.09 2.89 -0.81", "O -1.36 -1.54 -2.45", "Sc 0.02 -0.19 -3.34", "O -3.53 0.71 0.30", "O 1.69 1.00 3.09", "O -1.19 3.43 0.73", "Sc 2.25 2.44 1.70", "O -1.11 -1.69 3.19", "Sc -2.68 2.24 1.53", "Sc -2.11 -2.76 1.69", "O -0.94 -3.82 0.21", "O 3.74 1.28 0.70", "O 3.59 0.73 -2.01", "O 1.48 3.90 0.35", "O 3.99 -1.47 0.26", "Sc 2.93 -2.67 1.69", "O 1.35 3.39 -2.37", "O 1.07 -3.74 -2.00", "O -3.55 1.21 -2.38", "O -1.34 3.76 -2.02", "Sc -2.49 -0.23 3.71"]}, "notes_on_the_results": {"doubts": ["r²SCAN's barrier changed by -0.57 eV from the smaller supercell to the larger, so it may not be converged in the cell's size."]}, "warnings_in_any_run_including_those_set_aside": {"cutoff_below_recommended": "The cutoff of 420 eV is below the recommended 500 eV.", "neb_end_point": "The last end point is at least 0.064 eV higher than another geometry on the same side of the energy maximum, so the barrier from this end point is underestimated."}, "run_times": ["a first look at one charge, with several r²SCAN relaxations side by side, in our DFT code (81 atoms): 165 s on 16 vCPUs (AMD EPYC).", "a stretch of the search, which is many r²SCAN relaxations and elastic bands, in our DFT code, 3 runs (81 to 321 atoms): 1,719 to 6,223 s each on 16 vCPUs (AMD EPYC).", "r²SCAN single point, in our DFT code, 2 runs (81 atoms): 14 to 19 s each on 16 vCPUs (AMD EPYC).", "r²SCAN single point, at the higher cutoff and on the finer mesh, in our DFT code, 2 runs (321 atoms): 145 to 164 s each on 16 vCPUs (AMD EPYC).", "relaxations in r²SCAN and then in HSE06, in our DFT code (81 atoms): 74 s on 16 vCPUs (AMD EPYC).", "elastic bands in r²SCAN and then in HSE06, with their ends' relaxations, in our DFT code (81 atoms): 388 s on 16 vCPUs (AMD EPYC).", "HSE06 single point, in our DFT code (81 atoms): 50 s on 16 vCPUs (AMD EPYC).", "r²SCAN single points that test a closed shell against spin-polarised states, in our DFT code, 3 runs (81 to 321 atoms): 50 to 383 s each on 16 vCPUs (AMD EPYC)."]}